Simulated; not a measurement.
{"formula": "Sc4CoIr", "space_group": "C2/c", "property": "a calculation that gave no result", "of": {"calculation": "a calculation of field gradients", "settings": {"element": "Ir", "spin_orbit": false}}, "method": {"name": "a calculation of field gradients, for the crystal as relaxed in r²SCAN", "program": "dft"}, "notes": ["The remaining notes are on the crystal's structure and ground state.", "r²SCAN puts the magnetic metals Cr, Fe and Co too low in energy beside many of their compounds, so one that has been made can seem unstable, most of all where that element is among its competing phases.", "r²SCAN can give a metal moments that are too large, or that the real one lacks, and can choose the wrong order."], "structure": {"cell": {"a": 8.19, "b": 12.023, "c": 5.627, "beta": 121.64}, "sites": [["Sc", "8f", 0.126, 0.1755, 0.0938], ["Sc", "8f", 0.1994, 0.4381, 0.2784], ["Co", "4e", 0, 0.0018, 0.25], ["Ir", "4e", 0, 0.6391, 0.25]], "relaxed_in": "r²SCAN", "starting_structure": "a calculated one from the Alexandria database"}, "ground_state": {"method": "r²SCAN", "program": "dft", "energy_above_hull_meV_per_atom": 79, "magnetic_order": "antiferromagnetic"}, "notes_on_the_results": {"notes": ["The electrons settled in another state when they were calculated again."]}, "run_times": {"this_calculation": ["r²SCAN single point with electric field gradients (24 atoms, 432 k-points, spin-polarised, 800 eV cutoff): 12 min on 32 vCPUs (AMD EPYC).", "r²SCAN single point with electric field gradients, 2 runs (24 atoms, 180 k-points, spin-polarised, 800 eV cutoff): 12 to 22 min each on 16 vCPUs (AMD EPYC).", "Together these used 15 vCPU-hours."]}}